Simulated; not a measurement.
{"formula": "Ti6NiCu", "space_group": "I4/mmm", "property": "plasma frequency and Fermi velocity", "method": {"name": "r²SCAN", "program": "The DFT code and BoltzTraP2 26.3.1", "known_error": "In our tests on 28 metals, its plasma frequencies missed the measured ones by 13% in the median and were mostly too high, most of all in the magnets Fe and FeSn, at 1.7 and 2.6 times the measured."}, "notes": ["BoltzTraP2 interpolated the bands from 6497 irreducible k-points. The sums over the Fermi surface are at 300 K, without spin–orbit coupling, averaged over magnetic domains. The plasma frequency is Drude's, unscreened. All electrons are taken to have one mean free path λ, which isn't calculated. Correlations that make electrons heavier are left out.", "These are the figures of the magnetic order that is given, and can change much with that order."], "caution": "The crystal's structure or ground state is in some doubt; see the notes after the results.", "structure": {"cell": {"a": 4.145, "c": 14.383}, "sites": [["Ti", "4e", 0, 0, 0.2498], ["Ti", "8g", 0, 0.5, 0.1136], ["Ni", "2a", 0, 0, 0], ["Cu", "2b", 0, 0, 0.5]], "relaxed_in": "r²SCAN", "starting_structure": "a calculated one from the Alexandria database"}, "values": {"plasma_frequency_eV": 2.19, "rms_fermi_velocity_1e5_m_per_s": 2.0, "resistivity_times_mean_free_path_1e-16_ohm_m2": 22.9, "lowest_plasma_frequency_eV": 2.03, "highest_plasma_frequency_eV": 2.27, "resistivity_times_mean_free_path_along_best_axis_1e-16_ohm_m2": 21.6, "resistivity_times_mean_free_path_along_worst_axis_1e-16_ohm_m2": 25.8}, "ground_state": {"method": "r²SCAN", "program": "dft", "energy_above_hull_meV_per_atom": 45, "magnetic_order": "antiferromagnetic", "kind_of_order_is_decided_in_this_method": false}, "notes_on_the_results": {"notes": ["The plasma frequency is 2.27 eV in the ab plane and 2.03 along c, with a root mean square of 2.19. On their own k-mesh, these sums have 0.71 states per eV and atom at the Fermi level.", "The resistivity times λ is 21.6 × 10⁻¹⁶ Ω m² in the ab plane and 25.8 along c, with a harmonic mean of 22.9.", "The remaining notes are on the crystal's structure and ground state.", "The magnetic order is undecided, since the lowest states are too close to rank with confidence. DFT often gives a metal weak moments that the real one lacks, so this one's may not be real."]}, "run_times": {"this_property": ["r²SCAN single point with band energies, 29 runs (16 atoms, 400 k-points, spin-polarised): from 62 s (bands at 86 k-points) to 2.2 min (bands at 406 k-points) on 16 vCPUs (AMD EPYC), summing to 45 min.", "BoltzTraP2, band interpolation and Boltzmann transport, 4 runs (16 atoms, 30 bands): from 8 s (86 irreducible k-points) to 26 s (2,018 irreducible k-points) on 4 vCPUs (AMD EPYC), summing to 54 s.", "BoltzTraP2, band interpolation and Boltzmann transport (16 atoms, 30 bands, 6,497 irreducible k-points): 1.9 min on 32 vCPUs (AMD EPYC).", "Together these used 13 vCPU-hours."]}}